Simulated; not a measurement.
{"formula": "Ba3OSe2", "space_group": "C2/c", "property": "infrared spectrum", "method": {"name": "r²SCAN+rVV10, from the harmonic vibrations at Γ and the Born charges, with the response to a field in r²SCAN", "program": "dft", "known_error": "In our tests of r²SCAN on 200 measured infrared and Raman lines of 41 crystals, half of the frequencies were within 1.6% and nine in ten within 7%, soft ones worst, but no intensity was compared with a measurement."}, "notes": ["By symmetry, the optical modes are 17Ag + 19Bg, seen in Raman spectra alone; and 16Au + 17Bu, seen in infrared spectra alone.", "Only a few kinds of bond are examined in naming a mode's motion, so it may also stretch others.", "The lines are at their harmonic, transverse frequencies. Stability away from Γ wasn't calculated. Intensities are areas, averaged over directions and for a mole of the formula as it's written. A relative one has the largest as 100, and is null where symmetry forbids the line. Brackets give the direction of the field that is absorbed. Only the main shares of the kinetic energy are given.", "The remaining notes are on the crystal's structure and ground state.", "The gap in r²SCAN+rVV10 is typically 20 to 30% too narrow, by our tests."], "caution": "Some of these results are doubtful; see the notes after them.", "values": {"infrared_active_lines": 33, "strongest_line_cm-1": 293, "its_intensity_km_per_mol": 462, "total_intensity_km_per_mol": 2484, "highest_polar_longitudinal_frequency_cm-1": 422, "lines": [{"frequency_cm-1": 28, "symmetry": "Bg", "relative_intensity": null, "raman_active": true, "kinetic_energy": "Ba 78%, Se 19%"}, {"frequency_cm-1": 33, "symmetry": "Bu (⊥ b)", "relative_intensity": 0, "raman_active": false, "kinetic_energy": "Ba 94%"}, {"frequency_cm-1": 41, "symmetry": "Au (∥ b)", "relative_intensity": 0, "raman_active": false, "kinetic_energy": "Ba 88%"}, {"frequency_cm-1": 42, "symmetry": "Bu (⊥ b)", "relative_intensity": 0, "raman_active": false, "kinetic_energy": "Ba 78%, Se 20%"}, {"frequency_cm-1": 42, "symmetry": "Ag", "relative_intensity": null, "raman_active": true, "kinetic_energy": "Ba 90%"}, {"frequency_cm-1": 43, "symmetry": "Bg", "relative_intensity": null, "raman_active": true, "kinetic_energy": "Ba 87%"}, {"frequency_cm-1": 50, "symmetry": "Ag", "relative_intensity": null, "raman_active": true, "kinetic_energy": "Ba 93%"}, {"frequency_cm-1": 53, "symmetry": "Bg", "relative_intensity": null, "raman_active": true, "kinetic_energy": "Ba 83%, Se 17%"}, {"frequency_cm-1": 56, "symmetry": "Au (∥ b)", "relative_intensity": 0, "raman_active": false, "kinetic_energy": "Ba 98%"}, {"frequency_cm-1": 58, "symmetry": "Bu (⊥ b)", "relative_intensity": 7, "raman_active": false, "kinetic_energy": "Ba 88%"}, {"frequency_cm-1": 60, "symmetry": "Bg", "relative_intensity": null, "raman_active": true, "kinetic_energy": "Ba 79%, Se 19%"}, {"frequency_cm-1": 62, "symmetry": "Au (∥ b)", "relative_intensity": 0, "raman_active": false, "kinetic_energy": "Ba 69%, Se 30%"}, {"frequency_cm-1": 63, "symmetry": "Ag", "relative_intensity": null, "raman_active": true, "kinetic_energy": "Ba 78%, Se 20%"}, {"frequency_cm-1": 68, "symmetry": "Bg", "relative_intensity": null, "raman_active": true, "kinetic_energy": "Ba 74%, Se 24%"}, {"frequency_cm-1": 71, "symmetry": "Bg", "relative_intensity": null, "raman_active": true, "kinetic_energy": "Ba 78%, Se 21%"}, {"frequency_cm-1": 73, "symmetry": "Ag", "relative_intensity": null, "raman_active": true, "kinetic_energy": "Ba 82%, Se 17%"}, {"frequency_cm-1": 73, "symmetry": "Au (∥ b)", "relative_intensity": 0, "raman_active": false, "kinetic_energy": "Ba 75%, Se 25%"}, {"frequency_cm-1": 77, "symmetry": "Bu (⊥ b)", "relative_intensity": 0, "raman_active": false, "kinetic_energy": "Ba 72%, Se 28%"}, {"frequency_cm-1": 78, "symmetry": "Ag", "relative_intensity": null, "raman_active": true, "kinetic_energy": "Se 79%, Ba 20%"}, {"frequency_cm-1": 79, "symmetry": "Bu (⊥ b)", "relative_intensity": 25, "raman_active": false, "kinetic_energy": "Se 55%, Ba 44%"}, {"frequency_cm-1": 80, "symmetry": "Bg", "relative_intensity": null, "raman_active": true, "kinetic_energy": "Ba 56%, Se 43%"}, {"frequency_cm-1": 80, "symmetry": "Au (∥ b)", "relative_intensity": 0, "raman_active": false, "kinetic_energy": "Se 64%, Ba 35%"}, {"frequency_cm-1": 81, "symmetry": "Ag", "relative_intensity": null, "raman_active": true, "kinetic_energy": "Ba 83%, Se 16%"}, {"frequency_cm-1": 83, "symmetry": "Au (∥ b)", "relative_intensity": 2, "raman_active": false, "kinetic_energy": "Ba 83%, Se 17%"}, {"frequency_cm-1": 84, "symmetry": "Bg", "relative_intensity": null, "raman_active": true, "kinetic_energy": "Ba 56%, Se 42%"}, {"frequency_cm-1": 84, "symmetry": "Ag", "relative_intensity": null, "raman_active": true, "kinetic_energy": "Ba 59%, Se 41%"}, {"frequency_cm-1": 84, "symmetry": "Bu (⊥ b)", "relative_intensity": 15, "raman_active": false, "kinetic_energy": "Ba 52%, Se 45%"}, {"frequency_cm-1": 89, "symmetry": "Bg", "relative_intensity": null, "raman_active": true, "kinetic_energy": "Se 67%, Ba 31%"}, {"frequency_cm-1": 90, "symmetry": "Au (∥ b)", "relative_intensity": 0, "raman_active": false, "kinetic_energy": "Se 63%, Ba 36%"}, {"frequency_cm-1": 93, "symmetry": "Ag", "relative_intensity": null, "raman_active": true, "kinetic_energy": "Se 54%, Ba 46%"}, {"frequency_cm-1": 96, "symmetry": "Bu (⊥ b)", "relative_intensity": 10, "raman_active": false, "kinetic_energy": "Ba 65%, Se 33%"}, {"frequency_cm-1": 98, "symmetry": "Bu (⊥ b)", "relative_intensity": 3, "raman_active": false, "kinetic_energy": "Se 79%, Ba 20%"}, {"frequency_cm-1": 99, "symmetry": "Bu (⊥ b)", "relative_intensity": 3, "raman_active": false, "kinetic_energy": "Ba 79%, Se 18%"}, {"frequency_cm-1": 99, "symmetry": "Bg", "relative_intensity": null, "raman_active": true, "kinetic_energy": "Ba 71%, Se 27%"}, {"frequency_cm-1": 99, "symmetry": "Ag", "relative_intensity": null, "raman_active": true, "kinetic_energy": "Se 52%, Ba 47%"}, {"frequency_cm-1": 99, "symmetry": "Au (∥ b)", "relative_intensity": 7, "raman_active": false, "kinetic_energy": "Se 52%, Ba 48%"}, {"frequency_cm-1": 100, "symmetry": "Bu (⊥ b)", "relative_intensity": 27, "raman_active": false, "kinetic_energy": "Se 66%, Ba 34%"}, {"frequency_cm-1": 102, "symmetry": "Bg", "relative_intensity": null, "raman_active": true, "kinetic_energy": "Se 66%, Ba 33%"}, {"frequency_cm-1": 104, "symmetry": "Bg", "relative_intensity": null, "raman_active": true, "kinetic_energy": "Se 54%, Ba 44%"}, {"frequency_cm-1": 106, "symmetry": "Au (∥ b)", "relative_intensity": 30, "raman_active": false, "kinetic_energy": "Se 72%, Ba 27%"}, {"frequency_cm-1": 109, "symmetry": "Ag", "relative_intensity": null, "raman_active": true, "kinetic_energy": "Se 85%"}, {"frequency_cm-1": 110, "symmetry": "Ag", "relative_intensity": null, "raman_active": true, "kinetic_energy": "Ba 53%, Se 47%"}, {"frequency_cm-1": 110, "symmetry": "Bu (⊥ b)", "relative_intensity": 3, "raman_active": false, "kinetic_energy": "Se 63%, Ba 35%"}, {"frequency_cm-1": 111, "symmetry": "Bg", "relative_intensity": null, "raman_active": true, "kinetic_energy": "Se 51%, Ba 48%"}, {"frequency_cm-1": 114, "symmetry": "Au (∥ b)", "relative_intensity": 0, "raman_active": false, "kinetic_energy": "Se 84%, Ba 15%"}, {"frequency_cm-1": 114, "symmetry": "Bu (⊥ b)", "relative_intensity": 12, "raman_active": false, "kinetic_energy": "Ba 65%, Se 33%"}, {"frequency_cm-1": 122, "symmetry": "Ag", "relative_intensity": null, "raman_active": true, "kinetic_energy": "Se 77%, Ba 23%"}, {"frequency_cm-1": 124, "symmetry": "Bg", "relative_intensity": null, "raman_active": true, "kinetic_energy": "Se 66%, Ba 34%"}, {"frequency_cm-1": 125, "symmetry": "Au (∥ b)", "relative_intensity": 13, "raman_active": false, "kinetic_energy": "Se 79%, Ba 21%"}, {"frequency_cm-1": 128, "symmetry": "Bu (⊥ b)", "relative_intensity": 9, "raman_active": false, "kinetic_energy": "Se 84%, Ba 16%"}, {"frequency_cm-1": 129, "symmetry": "Ag", "relative_intensity": null, "raman_active": true, "kinetic_energy": "Se 81%, Ba 18%"}, {"frequency_cm-1": 129, "symmetry": "Bg", "relative_intensity": null, "raman_active": true, "kinetic_energy": "Se 69%, Ba 28%"}, {"frequency_cm-1": 130, "symmetry": "Au (∥ b)", "relative_intensity": 0, "raman_active": false, "kinetic_energy": "Ba 87%"}, {"frequency_cm-1": 137, "symmetry": "Ag", "relative_intensity": null, "raman_active": true, "kinetic_energy": "Ba 87%"}, {"frequency_cm-1": 156, "symmetry": "Au (∥ b)", "relative_intensity": 3, "raman_active": false, "kinetic_energy": "Se 59%, Ba 38%"}, {"frequency_cm-1": 163, "symmetry": "Bg", "relative_intensity": null, "raman_active": true, "kinetic_energy": "Ba 96%"}, {"frequency_cm-1": 164, "symmetry": "Bu (⊥ b)", "relative_intensity": 5, "raman_active": false, "kinetic_energy": "Ba 95%"}, {"frequency_cm-1": 248, "symmetry": "Bu (⊥ b)", "relative_intensity": 84, "raman_active": false, "kinetic_energy": "O 90%", "motion": "stretches Ba–O"}, {"frequency_cm-1": 249, "symmetry": "Bg", "relative_intensity": null, "raman_active": true, "kinetic_energy": "O 89%", "motion": "stretches Ba–O"}, {"frequency_cm-1": 293, "symmetry": "Bu (⊥ b)", "relative_intensity": 100, "raman_active": false, "kinetic_energy": "O 91%", "motion": "stretches Ba–O"}, {"frequency_cm-1": 308, "symmetry": "Ag", "relative_intensity": null, "raman_active": true, "kinetic_energy": "O 96%", "motion": "stretches Ba–O"}, {"frequency_cm-1": 312, "symmetry": "Au (∥ b)", "relative_intensity": 27, "raman_active": false, "kinetic_energy": "O 97%", "motion": "stretches Ba–O"}, {"frequency_cm-1": 323, "symmetry": "Bg", "relative_intensity": null, "raman_active": true, "kinetic_energy": "O 91%", "motion": "stretches Ba–O"}, {"frequency_cm-1": 336, "symmetry": "Bu (⊥ b)", "relative_intensity": 25, "raman_active": false, "kinetic_energy": "O 95%", "motion": "stretches Ba–O"}, {"frequency_cm-1": 346, "symmetry": "Ag", "relative_intensity": null, "raman_active": true, "kinetic_energy": "O 96%", "motion": "stretches Ba–O"}, {"frequency_cm-1": 347, "symmetry": "Bg", "relative_intensity": null, "raman_active": true, "kinetic_energy": "O 92%", "motion": "stretches Ba–O"}, {"frequency_cm-1": 351, "symmetry": "Au (∥ b)", "relative_intensity": 75, "raman_active": false, "kinetic_energy": "O 96%", "motion": "stretches Ba–O"}, {"frequency_cm-1": 377, "symmetry": "Ag", "relative_intensity": null, "raman_active": true, "kinetic_energy": "O 98%", "motion": "stretches Ba–O"}, {"frequency_cm-1": 386, "symmetry": "Au (∥ b)", "relative_intensity": 49, "raman_active": false, "kinetic_energy": "O 96%", "motion": "stretches Ba–O"}]}, "structure": {"cell": {"a": 7.007, "b": 14.212, "c": 15.691, "beta": 94.71}, "sites": [["Ba", "4e", 0, 0.0137, 0.25], ["Ba", "4e", 0, 0.4003, 0.25], ["Ba", "8f", 0.185, 0.3245, 0.8684], ["Ba", "8f", 0.2363, 0.0975, 0.5318], ["O", "8f", 0.2224, 0.4958, 0.8416], ["Se", "8f", 0.2203, 0.2069, 0.3427], ["Se", "8f", 0.241, 0.1019, 0.9273]], "relaxed_in": "r²SCAN+rVV10", "starting_structure": "a calculated one from the Alexandria database"}, "ground_state": {"method": "r²SCAN+rVV10", "program": "dft", "energy_above_hull_meV_per_atom": 71, "magnetic_order": "none"}, "notes_on_the_results": {"notes": ["The second strongest line, at 248 cm⁻¹, is 84% as strong as the strongest, so a small error could make them change places.", "The Born charges, as means over directions and each element's atoms, are 2.60 for Ba, −2.94 for O and −2.43 for Se. A line's dipole needn't follow from the mean Born charges, since their principal values run from 2.24 to 3.27 for Ba and from −3.43 to −2.40 for O."]}, "run_times": {"this_property": ["r²SCAN+rVV10 finite-difference Γ-point phonons with their ground state (24 atoms, 24 k-points): 27 min on 16 vCPUs (Intel Xeon).", "r²SCAN DFPT permittivity and Born charges with their ground state (24 atoms, 24 k-points, further k-points of its own for the field's response): 71 s on 16 vCPUs (Intel Xeon).", "Together these used 7.4 vCPU-hours."]}}